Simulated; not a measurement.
{"formula": "TiCo", "space_group": "Pm-3m", "property": "orbital make-up of the electronic states", "method": {"name": "r²SCAN, with Löwdin's projections of the states", "program": "our DFT code", "known_error": "In our tests on 61 crystals, our DFT code and VASP agreed within 0.05 eV on a centre and 1 point on a share nine times in ten, but another choice of orbitals often changes a share by 10 to 60% of itself, and typically moves a centre by 0.1 eV, or by 0.3 for an early metal's d and 0.7 for a metal's p."}, "notes": ["Our DFT code projects the states on free atoms' orbitals, made orthogonal by Löwdin's method, and our own script averages over energy, so counts and shares are approximate.", "A shell's centre is the mean energy of the middle 80% of its filled states, over all its element's atoms, and its marks are the means around their 10% and 90% points. Its count includes its share of the bonds, so a formally empty shell has one too.", "Energies are from the Fermi level, and states are counted down to −12 eV, or −17 for Ti 3d. A shell may have gaps between its marks, so its centre is a mean and needn't be a level. Weight in a distant band can pull a mark far out, and the centre too.", "Densities of states are of both spins, and are converged to about 5%, except beside narrow peaks and in dips. Those at the Fermi level are averaged over about 0.1 eV, so beside a steep edge they take in its tail.", "The rest of the states lies in shells that aren't named, such as most elements' outer s, or in no orbital, as between the atoms. Most metals' empty p shells aren't projected on, so their neighbours' counts and shares take in part of that weight.", "The remaining notes are on the crystal's structure and ground state.", "r²SCAN can give a metal moments that are too large, or that the real one lacks, and can choose the wrong order."], "structure": {"cell": {"a": 2.988}, "sites": [["Ti", "1a", 0, 0, 0], ["Co", "1b", 0.5, 0.5, 0.5]], "relaxed_in": "r²SCAN", "starting_structure": "a calculated one from the Open Quantum Materials Database"}, "values": {"filled_shells": {"Ti 3d": {"electrons_per_atom": 2.9, "centre_eV": -2.36, "lower_mark_eV": -4.2, "upper_mark_eV": -0.5}, "Co 3d": {"electrons_per_atom": 7.8, "centre_eV": -2.66, "lower_mark_eV": -4.0, "upper_mark_eV": -1.4}}, "states_at_the_fermi_level_per_eV_per_atom": 0.58, "mean_states_per_eV_per_atom_in_ranges_from_the_fermi_level": {"−1.5 to 0 eV": 0.64, "−0.3 to 0 eV": 0.54, "0 to 0.3 eV": 0.65, "0 to 1.5 eV": 1.38}, "shares_at_the_fermi_level_percent": {"Ti 3d": 67, "Co 3d": 17, "the rest": 16}, "states_at_the_fermi_level_per_eV_per_atom_of_its_element": {"Ti 3d": 0.78, "Co 3d": 0.19}}, "ground_state": {"method": "r²SCAN", "program": "our DFT code", "energy_above_hull_meV_per_atom": 0, "magnetic_order": "ferromagnetic"}, "notes_on_the_results": {"notes": ["Within 1.5 eV of the Fermi level the density of states, per eV and atom and averaged over about 0.1 eV, is highest (3.00) at +1.20 eV. Within 1.5 eV of the Fermi level it is lowest (0.41) at −0.75 eV.", "The remaining notes are on the crystal's structure and ground state.", "The crystal's relaxation began in space group Pmma with 4 atoms in the primitive cell, and ended within 0.03 Å of the higher symmetry of space group Pm-3m."]}, "run_times": {"this_property": ["Our DFT code, r²SCAN single point with density of states (4 atoms, 972 k-points, 5,632-point k-mesh for the density of states, spin-polarised): 1.9 min on 4 vCPUs (Intel Xeon)."]}}